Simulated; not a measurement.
{"reaction": "InF(OH)2 → In(OH)2 + F", "what": "Loss of F from fluorodihydroxoindium as a radical, in the gas", "ligands": {"OH": "hydroxo"}, "about": "Each species is calculated as one uncharged molecule in vacuum, in its lowest form found, whatever its form in a real solid, liquid or vapour. Molecules are chosen to fill series, and some have never been made.", "series": ["Loss of F from MF(OH)2 as a radical, in the gas", "Loss of X from In(OH)2X as a radical, in the gas", "Loss of F from InFZ2 as a radical, in the gas", "Loss of F from InFₙ(OH)₃₋ₙ as a radical, in the gas"], "method": {"program": "The DFT code, in Gaussian basis sets, with all electrons and scalar relativity (X2C).", "structures": "Shapes, conformers and spins were searched with the learned potential OrbMol-v2. The lowest few of each spin were then relaxed in PBE0-D3(BJ), which also gave the harmonic vibrations. That used x2c-TZVPPall on C and H, and the energies' basis on other atoms.", "energies": "Single points on those structures, each with a search for lower electronic states, in x2c-TZVPPall (quadruple zeta from K on) with added diffuse functions, and with no counterpoise correction. Open shells are unrestricted, and so is a singlet where that lowers it. Each species has the spin that is lowest in ωB97M-V, which is the main method. ωB97M(2) is a double hybrid.", "CCSD(T)": "On restricted Hartree–Fock orbitals, in x2c-TZVPPall, plus MP2's change on going to x2c-QZVPPall with added diffuse functions. Hf to Hg instead have cc-pwCVTZ-PP and cc-pwCVQZ-PP, with core potentials. The valence is correlated, with any shells just under it, and the rest is frozen. It isn't extrapolated to a complete basis.", "thermal_terms": "An ideal gas at 1 bar, of rigid rotors with PBE0-D3(BJ)'s unscaled harmonic vibrations. The entropy of modes under about 100 cm⁻¹ is damped by Grimme's formula. Only one conformer counts, so entropies and free energies of floppy molecules are rough. All the methods share these terms, and the spin–orbit shift.", "charges_and_bond_orders": "Intrinsic charges and spin populations come from the DFT code's own form of intrinsic atomic orbitals, and bond orders are Wiberg–Mayer indices in similar orbitals.", "spin_orbit_coupling": "Its shift is that of self-consistent two-component PBE0, in a triple-zeta basis with spin–orbit core potentials on heavy atoms. A light degenerate radical has its first-order lowering instead, and a free F, Cl or Br atom has its hydride's shift plus that lowering (an atom's from the DFT code's built-in PBE atom)."}, "check_against_measurements": "This reaction counts as unchecked, as the check had too few cases like it. On 36 measured main-group bond enthalpies (nearly all to H, halogens or alkyls, and none of them to Ga or In), ωB97M-V is off by a mean of 10 kJ/mol (3.1%), and passes the marks that were set beforehand.", "check_of_the_search": "Of 139 random reactions that were searched again, with 2.5 times the effort and other random starts, 0 of 263 species and 2 of 32 saddles came out over 4 kJ/mol lower. The largest fall in a barrier was 41 kJ/mol (13%). The reaction enthalpies moved by a mean of 0.1 kJ/mol (0.04%). That leaves out 1 whose repeat hadn't ended.", "products_less_reactants": {"enthalpy_at_298_K_kJ_per_mol": {"ωB97M-V": 448.4, "PBE0-D3(BJ)": 431.1, "r²SCAN-D4": 437.6, "ωB97M(2)": 447.5, "CCSD(T)": 447.1}, "agreement": "The 5 values agree on its sign. They span 17 kJ/mol, or 4% of ωB97M-V's.", "its_parts_kJ_per_mol": {"ωB97M-V electronic energy": 454.5, "spin–orbit shift": -1.7, "PBE0-D3(BJ) zero-point energy": -7.5, "heating to 298 K": 3.1}, "PBE0-D3(BJ)_entropy_at_298_K_J_per_mol_K": 133, "ωB97M-V_Gibbs_energy_at_1_bar_kJ_per_mol": {"298 K": 409, "500 K": 381, "700 K": 353}, "D3(BJ)_dispersion's_part_of_PBE0's_value_kJ_per_mol": 1.2}, "the_broken_bond_in_PBE0-D3(BJ)": {"ligand": "F", "distances_Å": {"In–F": 1.953}, "bond_order": 0.6, "relaxed_force_constant_N_per_m": 320, "ligand's_intrinsic_charge_e": -0.62, "ligand's_Bader_charge_e": -0.74, "electronic_energy_to_part_the_unrelaxed_fragments_kJ_per_mol": 446, "their_relaxation_afterwards_kJ_per_mol": {"the rest": -10, "the ligand": 0}}, "ceilings_on_the_rate": {"method": "A rough ceiling, as no path was searched: the equilibrium constant, times the rate at which the two products would rejoin if every collision of hard spheres 5 Å across did so, and at most kT/h. A barrier to rejoining, a change of spin or the need to line up makes the real rate lower, perhaps by powers of ten. It's the forward rate alone, in the high-pressure limit, so a small molecule at a reactor's pressure can be far slower, and a surface far faster. The rates aren't checked against measurements, and an error of 10 kJ/mol changes one 8-fold at 300 °C. The methods share their entropies, whose error can be tenfold too, and isn't in the spread.", "200 °C": {"log10_of_the_rate_per_s": {"ωB97M-V": -32.5, "PBE0-D3(BJ)": -30.6, "r²SCAN-D4": -31.3, "ωB97M(2)": -32.4, "CCSD(T)": -32.3}, "spread_across_methods_in_powers_of_ten": 1.9, "in_ωB97M-V": {"set_by": "the products' parting", "ΔH_kJ_per_mol": 449, "log10_of_the_prefactor_of_exp(−ΔH/RT)_per_s": 17.1}}, "300 °C": {"log10_of_the_rate_per_s": {"ωB97M-V": -23.8, "PBE0-D3(BJ)": -22.3, "r²SCAN-D4": -22.9, "ωB97M(2)": -23.8, "CCSD(T)": -23.7}, "spread_across_methods_in_powers_of_ten": 1.6, "in_ωB97M-V": {"set_by": "the products' parting", "ΔH_kJ_per_mol": 449, "log10_of_the_prefactor_of_exp(−ΔH/RT)_per_s": 17.1}}, "400 °C": {"log10_of_the_rate_per_s": {"ωB97M-V": -17.8, "PBE0-D3(BJ)": -16.4, "r²SCAN-D4": -16.9, "ωB97M(2)": -17.7, "CCSD(T)": -17.7}, "spread_across_methods_in_powers_of_ten": 1.3, "in_ωB97M-V": {"set_by": "the products' parting", "ΔH_kJ_per_mol": 449, "log10_of_the_prefactor_of_exp(−ΔH/RT)_per_s": 17.1}}}, "species": [{"species": "InF(OH)2", "name": "fluorodihydroxoindium", "formula": "H2FInO2", "spin": "singlet", "starts_relaxed": {"by the learned potential": 32, "by DFT, until clearly higher": 4}, "in_PBE0-D3(BJ)": {"bonds_to_the_centre": [{"ligand": "F", "count": 1, "distances_Å": {"In–F": 1.953}, "bond_order": 0.6, "relaxed_force_constant_N_per_m": 320, "ligand's_intrinsic_charge_e": -0.62}, {"ligand": "OH", "count": 2, "distances_Å": {"In–O": 1.958}, "bond_order": 0.85, "relaxed_force_constant_N_per_m": 329, "ligand's_intrinsic_charge_e": -0.45}], "angles_degrees": {"F–In–O": [117], "O–In–O": [127]}, "centre's_charge_e": {"intrinsic": 1.52, "Bader": 1.91}, "dipole_moment_D": 0.11, "highest_filled_level_eV": -9.16, "orbital_gap_eV": 6.73, "zero_point_energy_kJ_per_mol": 73.7, "entropy_at_298_K_J_per_mol_K": 331, "strongest_harmonic_infrared_bands_[cm⁻¹,km/mol]": [[312, 173], [580, 58], [650, 106], [879, 97], [3893, 153]], "atoms_Å": "In 0.000 0.000 0.000; F -1.810 0.055 -0.732; O 0.193 -0.751 1.798; H -0.652 -1.030 2.156; O 1.430 0.702 -1.139; H 1.083 1.016 -1.978"}}, {"species": "In(OH)2", "name": "dihydroxoindium", "formula": "H2InO2", "spin": "doublet", "⟨S²⟩_in_ωB97M-V": 0.758, "starts_relaxed": {"by the learned potential": 32, "by DFT, until clearly higher": 4}, "in_PBE0-D3(BJ)": {"bonds_to_the_centre": [{"ligand": "OH", "count": 2, "distances_Å": {"In–O": 2.004}, "bond_order": 0.86, "relaxed_force_constant_N_per_m": 255, "ligand's_intrinsic_charge_e": -0.45}], "angles_degrees": {"O–In–O": [113]}, "centre's_charge_e": {"intrinsic": 0.91, "Bader": 1.19}, "centre's_intrinsic_spin_population": 0.64, "dipole_moment_D": 3.53, "highest_filled_level_eV": -6.45, "orbital_gap_eV": 2.84, "zero_point_energy_kJ_per_mol": 66.2, "entropy_at_298_K_J_per_mol_K": 306, "strongest_harmonic_infrared_bands_[cm⁻¹,km/mol]": [[272, 139], [561, 120], [740, 50], [788, 105], [3899, 136]], "atoms_Å": "In 0.000 0.000 0.000; O 0.098 1.454 -1.375; H 0.988 1.623 -1.691; O -1.864 -0.322 0.661; H -1.927 -1.029 1.306"}}, {"species": "F", "name": "fluorine atom", "formula": "F", "smiles": "[F]", "spin": "doublet", "⟨S²⟩_in_ωB97M-V": 0.752}], "run_times": ["search over shapes, conformers and spins, with the learned potential OrbMol-v2, 2 runs (5 to 6 atoms): 27 to 32 s each on 4 vCPUs (AMD EPYC).", "PBE0-D3(BJ) relaxations and vibrations, in the DFT code, 3 runs (1 to 6 atoms): 4 to 180 s each on 4 vCPUs (AMD EPYC).", "single points in four functionals, with PBE0's charges and bond orders, in the DFT code, 3 runs (1 to 6 atoms): 3 to 64 s each on 4 vCPUs (AMD EPYC).", "PBE0 single points without and with spin–orbit coupling, in the DFT code, 3 runs (2 to 6 atoms): 3 to 19 s each on 4 vCPUs (AMD EPYC, Intel Xeon).", "CCSD(T) in a triple-zeta basis, and MP2 in a quadruple-zeta one, in the DFT code, 2 runs (5 to 6 atoms): 19 to 29 s each on 8 vCPUs (AMD EPYC).", "CCSD(T) in a triple-zeta basis, and MP2 in a quadruple-zeta one, in the DFT code (1 atoms): 4 s on 4 vCPUs (AMD EPYC).", "PBE0-D3(BJ) single points of the two unrelaxed fragments, in the DFT code (5 atoms): 7 s on 4 vCPUs (AMD EPYC)."]}